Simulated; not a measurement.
{"formula": "AgBiMo4O14", "space_group": "I4", "property": "Seebeck coefficient against doping and temperature", "of": {"carriers": "electrons"}, "method": {"name": "Boltzmann equation at a constant relaxation time, on r²SCAN's bands with spin–orbit coupling", "program": "The DFT code and BoltzTraP2 26.3.1", "known_error": "In our only tests with gaps over 1 eV in r²SCAN, on three oxides and TiCoSb, whose gaps reach 2.2 eV, it fell short of all 14 measured coefficients, typically by a third."}, "notes": ["BoltzTraP2 interpolated the bands from 93 k-points that symmetry leaves distinct, and misses further points near the edges by about 1 meV.", "Each mass is that of one parabolic band with as many electrons and the same conductivity or Seebeck coefficient.", "The values without an axis are for grains of all orientations side by side.", "While one sign of carrier conducts, the coefficient depends on how the relaxation time changes with energy, and not on its length. The second set of values has scattering in proportion to the density of states, which in doped crystals missed measurements by more, nearly always falling short, and sometimes had the wrong sign.", "The highest power factor is sought among the dopings of 10¹⁷ to 10²¹ per cm³ that give the coefficient the carriers' own sign, and leave the Fermi level within 0.5 eV of the gap.", "Doping only moves the Fermi level in the static crystal's bands, which is crude at 10²¹ per cm³. Phonon drag and polarons are left out, and whether the crystal can be so doped or so heated isn't calculated.", "The remaining notes are on the crystal's structure and ground state.", "r²SCAN puts Cu's and Ag's filled d levels too high, so such a compound's gap is typically 0.8 to 1.5 eV too narrow, and can close.", "With spin–orbit coupling a gap in r²SCAN is usually too narrow, so it needn't be nearer the real one than the gap without."], "structure": {"cell": {"a": 8.939, "c": 8.26}, "sites": [["Ag", "2a", 0, 0, 0.0025], ["Bi", "2a", 0, 0, 0.4089], ["Mo", "8c", 0.1226, 0.3333, 0.7178], ["O", "4b", 0, 0.5, 0.1828], ["O", "8c", 0.0656, 0.2449, 0.8917], ["O", "8c", 0.1039, 0.2095, 0.5556], ["O", "8c", 0.1097, 0.8091, 0.2365]], "relaxed_in": "r²SCAN", "starting_structure": "a calculated one from the Open Quantum Materials Database"}, "values": {"net_doping_per_cm3": [1e+18, 1e+19, 1e+20, 1e+21], "seebeck_coefficient_microvolt_per_K": {"300 K": [-647, -449, -253, -77], "600 K": [-713, -514, -316, -122], "900 K": [-741, -543, -344, -144]}, "seebeck_coefficient_with_scattering_by_density_of_states_microvolt_per_K": {"300 K": [-600, -402, -209, -48], "600 K": [-679, -481, -284, -101], "900 K": [-720, -522, -324, -131]}, "seebeck_coefficient_by_axis_microvolt_per_K": {"a": {"300 K": [-659, -461, -265, -84], "600 K": [-722, -524, -325, -129], "900 K": [-748, -550, -351, -150]}, "c": {"300 K": [-613, -415, -218, -42], "600 K": [-673, -474, -276, -80], "900 K": [-705, -507, -308, -108]}}, "conductivity_over_relaxation_time_1e18_per_ohm_m_s": {"300 K": [0.0083, 0.083, 0.82, 6.9], "600 K": [0.0067, 0.067, 0.66, 5.6], "900 K": [0.0053, 0.053, 0.53, 4.5]}, "conductivity_over_relaxation_time_by_axis_1e18_per_ohm_m_s": {"a": {"300 K": [0.0093, 0.093, 0.93, 8.6], "600 K": [0.0082, 0.081, 0.81, 7.2], "900 K": [0.0067, 0.067, 0.67, 5.9]}, "c": {"300 K": [0.0065, 0.064, 0.61, 3.4], "600 K": [0.0039, 0.038, 0.37, 2.4], "900 K": [0.0026, 0.026, 0.25, 1.8]}}, "fermi_level_above_the_conduction_band_bottom_eV": {"300 K": [-0.13, -0.07, -0.01, 0.09], "600 K": [-0.32, -0.2, -0.08, 0.07], "900 K": [-0.53, -0.35, -0.17, 0.04]}, "conductivity_mass_in_electron_masses": {"300 K": [3.4, 3.4, 3.4, 4.1], "600 K": [4.2, 4.2, 4.3, 5.0], "900 K": [5.3, 5.3, 5.4, 6.2]}, "seebeck_mass_in_electron_masses": {"300 K": [3.3, 3.3, 3.2, 2.7], "600 K": [2.7, 2.7, 2.7, 2.3], "900 K": [2.3, 2.3, 2.2, 1.9]}, "highest_power_factor_over_relaxation_time_1e10_W_per_m_K2_s": {"300 K": 6.5, "600 K": 9.9, "900 K": 10}, "doping_at_that_power_factor_per_cm3": {"300 K": 3e+20, "600 K": 5e+20, "900 K": 6e+20}, "seebeck_coefficient_at_that_power_factor_microvolt_per_K": {"300 K": -163, "600 K": -183, "900 K": -191}, "gap_of_these_bands_eV": 2.49}, "ground_state": {"method": "r²SCAN", "program": "dft", "energy_above_hull_meV_per_atom": 45, "magnetic_order": "none"}, "notes_on_the_results": {"notes": ["The bands have a gap of 2.49 eV, against a gap of 2.82 eV without spin–orbit coupling.", "Within 0.3 eV of their bottom, the conduction bands have minima at a point near k = (0, 0, 0.5) (2 valleys, in one spin–orbit branch) and at a point near k = (0, 0, 0.6) (2 valleys, in one spin–orbit branch, 0.11 eV higher). Here k is in the reciprocal axes of the conventional cell. Valleys with a barrier of under 15 meV between them count as one. Where the coupling parts the spins, a valley that is named for a point may lie beside it."]}, "run_times": {"this_property": ["r²SCAN+SOC single point with band energies, 2 runs (20 atoms, 3×3×3 k-mesh): 19 s (bands at 20 k-points) and 65 s (bands at 105 k-points) on 16 vCPUs (AMD EPYC).", "BoltzTraP2, band interpolation and Boltzmann transport (20 atoms, 24 bands, 93 irreducible k-points): 6 s on 4 vCPUs (AMD EPYC).", "BoltzTraP2, band interpolation and search for valleys (20 atoms, 24 bands, 93 irreducible k-points): 2 s on 4 vCPUs (AMD EPYC).", "Together these used 23 vCPU-minutes."]}}